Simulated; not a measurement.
{"formula": "GdTi0.5Mn0.5O3", "space_group": "Pnma", "property": "random alloy", "of": {"alloy": "GdTi1-xMnxO3", "x": 0.5}, "method": {"name": "r²SCAN+U (U = 1.7 eV on Mn and 1.4 eV on Ti) on a special quasirandom cell of 80 atoms, at 0 K and without the entropy of mixing; the gap is HSE06's without spin–orbit coupling, from that cell's highest filled level to its lowest empty one", "program": "The DFT code, and icet 4.0 for the arrangement", "known_error": "In our tests on 44 magnetic insulators of 3d metals, HSE06 missed the measured gap, mostly an edge of absorption, by 0.7 eV on average, and was usually too wide."}, "notes": ["The gap is that of one small arrangement, whose outermost levels may lie on a few atoms, so it can differ in a larger cell.", "HSE06 can hold up the moments of an open d shell, and open a false gap in a compound that is really a metal, or make a real gap far too wide.", "r²SCAN+U can choose the wrong magnetic order for an end member, or give one to a crystal that really has none.", "The distances are means over each shared site's 6 nearest atoms.", "The formation energy is relative to ferromagnetic hcp Gd, Mn's fitted energy, Ti's fitted energy and O₂'s fitted energy."], "values": {"band_gap_eV": 1.15, "mixing_energy_meV_per_atom": -61.6, "interaction_parameter_eV_per_shared_site": -1.232, "formation_energy_eV_per_atom": -3.329, "net_spin_moment_μB_per_atom": 0.9, "mean_sizes_of_spin_moments_in_atomic_spheres_μB": {"Gd": 6.83, "Mn": 4.1, "Ti": 0.06}, "density_g_per_cm3": 7.07, "volume_Å3_per_atom": 12.05, "volume_above_vegards_law_percent": 2.4, "mean_nearest_neighbour_distances_Å": {"Ti–O": 1.99, "Mn–O": 2.15}}, "structure": {"cell": {"a": 5.729, "b": 7.806, "c": 5.388}, "sites": [["Gd", "4c", 0.067, 0.25, 0.4814], [{"Ti": 0.5, "Mn": 0.5}, "4a", 0, 0, 0], ["O", "4c", 0.4546, 0.25, 0.6155], ["O", "8d", 0.1952, 0.5596, 0.6916]], "relaxed_in": "r²SCAN+U", "starting_structure": "one between the relaxed GdTiO3 and GdMnO3, both begun in the structure of GdTiO3, which is a calculated one from the Materials Project"}, "ground_state": {"method": "r²SCAN+U", "program": "dft", "energy_above_hull_meV_per_atom": 29}, "notes_on_the_results": {"notes": ["Among measured and predicted phases the hull is of Gd2TiO5 (Pnma) and MnO (Fm-3m), and lies 91 meV per atom below the end members in this structure, from which the mixing energy is taken.", "The cell's spins were started in the ferrimagnetic order that was found for GdMnO3, but any on Ti as they lie in GdTiO3, with its ions' orbitals filled as in the end members. No other start was tried, so a lower state may exist, and a real alloy's spins may be disordered. The mixing energy is taken from each end member's own lowest state, which for GdTiO3 is ferrimagnetic.", "Of its spins, 8 of the 8 on Mn ended against the net moment, and none had turned over.", "The structure is the supercell's average, in GdTiO3's symmetry, and the atoms lie up to 0.20 Å from its sites. A learned potential took the relaxation's first steps, and DFT finished it."]}, "run_times": {"this_property": ["r²SCAN+U single point, 27 runs (20 atoms, spin-polarised): from 12 s (24 k-points, light settings) to 42 s (180 k-points) on 4 vCPUs, summing to 11 min.", "r²SCAN+U single point, 18 runs (spin-polarised): from 9 s to 32 s (both of those: 20 atoms, 36 k-points, light settings) on 16 vCPUs, summing to 5.0 min.", "r²SCAN+U search for the lowest filling of the orbitals, 4 runs (20 atoms, 18 k-points, spin-polarised, light settings): 18 s to 3.8 min each on 4 vCPUs, summing to 5.4 min.", "r²SCAN+U relaxation, 2 runs (20 atoms, spin-polarised): 14 s (36 k-points, 6 steps) and 60 s (90 k-points, 8 steps) on 16 vCPUs.", "r²SCAN+U single point with band energies, 3 runs (20 atoms, 180 k-points, spin-polarised): from 13 s (bands at 10 k-points) to 26 s (bands at 73 k-points) on 16 vCPUs (AMD EPYC), summing to 56 s.", "The learned potential PET-OMat, first guess at the structure, which DFT may not use (20 atoms): 10 s on 4 vCPUs (AMD EPYC).", "r²SCAN+U single point, 9 runs (20 atoms, spin-polarised): from 14 s (24 k-points, light settings) to 35 s (72 k-points, light settings) on 4 vCPUs (AMD EPYC), summing to 4.0 min.", "r²SCAN+U single point, 37 runs (spin-polarised): from 9 s (20 atoms, 72 k-points, light settings) to 8.4 min (80 atoms, 48 k-points) on 16 vCPUs, summing to 19 min.", "r²SCAN+U relaxation, 2 runs (spin-polarised): 23 s (20 atoms, 72 k-points, 5 steps) and 6.1 min (80 atoms, 3×3×3 k-mesh, 4 steps) on 16 vCPUs (AMD EPYC).", "r²SCAN+U single point with band energies, 7 runs (spin-polarised): from 19 s (20 atoms, 160 k-points, bands at 6 k-points) to 13 min (80 atoms, 48 k-points, bands at 59 k-points) on 16 vCPUs (AMD EPYC), summing to 47 min.", "The learned potential PET-OMat, relaxations of the shaken end members, with the choice of their supercell (80 atoms): 33 s on 4 vCPUs (AMD EPYC).", "icet and the learned potential PET-OMat, search for a special quasirandom structure, and its relaxation to start DFT from (80 atoms): 46 s on 4 vCPUs (AMD EPYC).", "r²SCAN+U relaxation, unconverged (80 atoms, 3×3×3 k-mesh, spin-polarised, 6 steps): 16 min on 16 vCPUs (AMD EPYC).", "HSE06 single point with band energies (80 atoms, 8 k-points, bands at 1 k-point, spin-polarised): 3.0 min on 32 vCPUs (AMD EPYC).", "Together these used 29 vCPU-hours.", "Its runs, timed or not, include those on its pure end members."]}}